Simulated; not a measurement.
{"formula": "Ge3Si", "space_group": "P-4m2", "property": "barrier to an atom's migration", "of": {"atom": "Ge", "mechanism": "vacancy", "path": "the easiest"}, "method": {"name": "HSE06 in a supercell, on paths from nudged elastic bands in the learned potential PET-MAD", "program": "The DFT code, with UPET 0.3.1 and ASE 3.30 for the paths", "known_error": "In our tests on 21 barriers of charged defects in insulators, nearly all of them vacancies, HSE06 missed the measured one by 0.16 eV on average and was too low in 17, where r²SCAN missed by 0.13 eV; none of those defects was neutral."}, "notes": ["The barrier is the least energy, above the lowest form of one isolated vacancy, at which the hops that were found join into an endless path. The energy to make the vacancy, its binding to other defects, and zero-point motion are left out.", "The potential's own values come from structures that the learned potential PET-MAD relaxed and DFT didn't. The potential was trained on r²SCAN.", "HSE06 samples the supercell's whole zone with a mesh of 9 k-points.", "Within one search, any second potential only recalculates the energies, with no atom moved, and its figures aren't given here.", "An element's sites are numbered in the order in which the structure lists them.", "Fixed settings of the search for hops, unless a run says otherwise: BFGS relaxes the defect's forms to 0.015 eV/Å or for 150 steps, whichever comes first. A band starts with 5 to 9 images between its ends, and has springs of 1 eV/Å² and the improved tangent. FIRE moves it to 0.3 eV/Å or for 25 steps, and then, with its top image climbing and looser limits for the others, to 0.04 eV/Å or for 80 steps. A band that passes a resting place is split there. A top image that hasn't settled is then moved on its own, by BFGS. A hop is given up if its ends relax to other places, if over 0.12 eV/Å is left on its top image, or if an atom jumps over 2.2 Å between images. In a larger cell BFGS relaxes each form and saddle to 0.01 eV/Å or for 110 steps, with a saddle kept from moving along its band. Any band still running 120 minutes into the search is stopped, and so is any relaxation at 180 minutes.", "Fixed settings of DFT's correction of a hop: it takes up to 10 quasi-Newton steps, which start from the potential's force constants and move no atom over 0.2 Å. They end once the next is predicted to change the energy by under 0.02 eV, or 0.06 after the last that is allowed, and that change is added. A saddle whose first forces reach 0.15 eV/Å (rms) is also tested by a step off it, if any step is left. HSE06 takes its own such steps after the semilocal functional's, from that one's geometry and force constants wherever it has settled the cell."], "caution": "Some of these results are doubtful; see the notes after them.", "structure": {"cell": {"a": 3.967, "c": 5.604}, "sites": [["Ge", "1a", 0, 0, 0], ["Ge", "2g", 0, 0.5, 0.2557], ["Si", "1c", 0.5, 0.5, 0.5]], "relaxed_in": "r²SCAN", "starting_structure": "an ordered model of a disordered alloy, made by putting other elements into a structure from the Materials Project or the Crystallography Open Database and relaxing it with the learned potential PET-OMat"}, "values": {"barrier_eV": 0.36, "path_crosses_the_crystal": "in the ab plane", "hops_calculated_in_DFT": [{"between": "Ge1 and Ge2", "length_Å": 2.45, "direction": "along ⟨201⟩", "saddle_above_the_lowest_form_eV": 0.36}], "energy_above_the_lowest_form_eV": {"Ge1": 0.0, "Ge2": 0.3}, "neighbours_of_the_moving_atom": {"at_the_limiting_saddle": "3 Ge at 2.58 to 2.66 Å and 2 Si at 3.04 Å", "nearest_other_atom_there": "Ge at 3.17 Å", "nearest_Ge_there_had_they_not_moved": "2.70 to 2.87 Å", "nearest_Ge_when_it_is_on_its_lattice_site": "2 at 2.45 Å"}, "by_the_learned_potential_alone": {"barrier_without_size_correction_eV": null, "energies_along_the_limiting_hop_without_size_correction_eV": [0.0, 0.06, 0.18, 0.27, 0.35, 0.38, 0.38], "limiting_hop_bows_by_Å": 0.0}}, "ground_state": {"method": "r²SCAN", "program": "dft", "energy_above_hull_meV_per_atom": 8, "magnetic_order": "none"}, "notes_on_the_results": {"notes": ["The supercell has 64 atoms and repeats every 11.2 Å, with the crystal's lattice held. The supercell is neutral, but its vacancy may pass charge to the crystal's bands, and a real one may be charged. The lattice is r²SCAN's, and HSE06's own could give another barrier.", "As the potential relaxes it in this supercell, without DFT, the vacancy is lowest at Ge1. It is 0.38 eV higher at Ge2.", "The barrier isn't corrected for the strain between the defect and its periodic copies, which is often worth 0.1 eV. The potential's correction, from a cell of 320 atoms (21.0 Å), wasn't applied, since its energies, on structures that it relaxed and DFT didn't, shift there against each other by up to 0.38 eV, which is more than strain would explain, so the cell's size may matter more than usual.", "For comparison, r²SCAN by the DFT code puts the limiting saddle 0.39 eV above the same form of the vacancy, in the same supercell, where HSE06 has 0.36.", "The supercell's net moment is 0.2 μB with the vacancy at rest, and 0.1 at the saddle. Each was started from one pattern of spins, and other states of the spins or orbitals, which weren't searched, could shift the barrier.", "On the vacancy and the saddle as r²SCAN had relaxed them, HSE06 found forces of 0.03 and 0.04 eV/Å (rms), so small that the gain from relaxing was only estimated.", "HSE06's barrier was sought only for the easiest path. In the semilocal functional, the easiest path takes 0.39 eV, and joining hops into one network in all three directions takes 2.42 eV, by a calculation that rests partly on structures which only the potential relaxed.", "The potential's own barrier has no value, since the vacancy's forms shift against each other by 0.38 eV between supercells of 64 and 320 atoms. Taken as they stand, its energies give 0.38 eV in this supercell.", "The search follows a limited number of forms and hops, and can miss a lower path. Of 12 candidate hops, 6 were followed to a saddle.", "The remaining notes are on the crystal's structure and ground state.", "At its size, the gap in r²SCAN is typically 20 to 40% too narrow, by our tests, and can be under half the real one."]}, "run_times": {"this_property": ["HSE06 single point (4 atoms, 108 k-points): 7 s on 16 vCPUs (AMD EPYC).", "r²SCAN single point (4 atoms, 108 k-points): 4 s on 4 vCPUs (AMD EPYC).", "r²SCAN single point, 8 runs (63 atoms, 9 k-points, spin-polarised): 24 to 65 s each on 16 vCPUs (AMD EPYC), summing to 6.0 min.", "The learned potential PET-MAD, relaxations and nudged elastic bands for a vacancy's hops (63 atoms, at least 6 paths, minima and saddles relaxed again with 319 atoms): 2.9 min on 16 vCPUs (Intel Xeon).", "The learned potential PET-MAD, finite-difference Hessian to precondition DFT's steps, 3 runs (63 atoms): 38 to 53 s each on 4 vCPUs (Intel Xeon), summing to 2.2 min.", "HSE06 single point, 3 runs (63 atoms, 9 k-points, spin-polarised): 25 min to 3.4 h each on 32 vCPUs (AMD EPYC), summing to 6.3 h.", "Together these used 204 vCPU-hours."]}}